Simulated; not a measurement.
{"step": "Zn(C2H5)* + WCl6* → Zn(C2H5)Cl* + WCl5*", "face": "W(110)", "about": "Part of a network of reactions for the thermal atomic layer deposition of W on itself. The slab was cut from the crystal at rev-vdW-DF2's lattice (a = 3.172 Å), and is 6.7 Å thick, with its lowest 50% of atoms held. In rev-vdW-DF2's tests of this slab with Cl, CO and an adatom, a finer k-mesh than the energies' moved an energy of adsorption by up to 0.04 eV (2.1%), a wider cell (where the site was the same) by 0.010 eV (0.5%), and more held layers by 0.02 eV (0.8%), where the percentages are of those energies' mean size.", "method": "Plane-wave PAW DFT in our DFT code. rev-vdW-DF2 made the structures and vibrations, from starts that learned potentials proposed, and r²SCAN+rVV10, optB88-vdW and RPBE are single points on those structures. optB88-vdW is close kin to rev-vdW-DF2, so their agreement shows little, and RPBE has no dispersion, so it binds large fragments too weakly. A star marks what is adsorbed. Each fragment is alone in its cell on a clean face, where a film that grows is crowded and rough. Energies are electronic, with no zero-point energy unless they say so. The slab is W64, with its lowest 32 atoms held, in a cell of 1.14 nm² by 25 Å, with a dipole correction. Its k-mesh is 3×3 for structures and 3×3 for energies, which are extrapolated from a Gaussian smearing of 0.2 eV. Each energy had a search for lower electronic states. rev-vdW-DF2's also tested for a magnet, and the other methods have spin only where it found one. Reactants and products are each at their lowest found, and apart, from runs that aren't among those timed here. For a metal complex that any cycle doses, a whole silane, H2, O2, O3 and N2O, that is only among the forms in which it lands from the gas.", "search": "The learned potential PET-MAD began 36 scans and 80 guesses with the bonds half made, and refined the lowest.", "known_errors": ["Against 9 binding energies of H, O and small molecules on Ru, Rh and Ir, derived from measurements, the mean absolute error was 0.33 eV (29% of the mean size) in rev-vdW-DF2, 0.49 (43%) in r²SCAN+rVV10, 0.33 (29%) in optB88-vdW and 0.29 (25%) in RPBE. In rev-vdW-DF2, all of them were too strong. RPBE's error is mostly that of NH₃ and two alkanes, which it binds too weakly or not at all. In rev-vdW-DF2, 7 differences between them of over 0.2 eV (0.61 on average) were 25% off, and 100% had the right sign. So rev-vdW-DF2 missed our pass mark (0.2 eV and 25%, with differences under 50% off and 85% right in sign). Trends between faces are barely tested. No measured case had a halogen, a precursor or a large ligand, or was on Mo or a compound.", "In all 26 whole reactions that were checked against tabulated enthalpies (of metal halides, carbonyls and RuO₄), all four methods put the way from the gaseous precursor to the film too far uphill, by a mean 1.6 to 1.9 eV a molecule (47% to 57% of the mean size). Their spread doesn't show this error, and how it's shared among the steps is unknown.", "A random 162 steps were searched again on PET-MAD alone, about three times as hard and from another seed. In rev-vdW-DF2 its top was over 0.1 eV lower (about 14% of a typical barrier) in 24, and that much higher in 11. Only 10 of the lower ones were converged saddles that lead to the products, and those were at most 0.5 eV lower.", "As a test of the program alone, VASP made r²SCAN+rVV10 single points on the same structures for 1099 steps of smaller fragments without spin. Its barriers differed from our DFT code's by a mean 0.004 eV (0.6% of their mean size), and by at most 0.03."], "outcome": "Its barrier is unknown, which doesn't show that the step is slow. The search with the potential found no path from these reactants to these products.", "notes": ["Zn(C2H5)Cl* has no energy, as it relaxed to Zn(C2H5)* + Cl*.", "WCl6* is taken as it lands from the gas, with no full bond from its W to the slab. A form with one may be much lower, and may be the one in which it lands on another face."], "run_times": ["a search for a fragment's poses with the learned potential PET-MAD (108 atoms): 689 s on 16 vCPUs (Intel Xeon).", "a search for a step's saddles with the learned potential PET-MAD (115 atoms): 1,737 s on 16 vCPUs (Intel Xeon)."]}